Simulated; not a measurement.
{"formula": "Ca2AlTaO6", "space_group": "C2/m", "property": "band gap", "method": {"name": "HSE06, without phonons or spin–orbit coupling, but for the values that name the coupling", "program": "dft"}, "notes": ["HSE06's band edges were sought on its k-mesh, at points where the ground state's bands lie at or near their edges, and where its own levels pointed to a narrower gap. So a place that symmetry doesn't fix is usually taken from those bands, and is only rough.", "The change that spin–orbit coupling makes to the gap is from HSE06 made self-consistent with it.", "Coordinates of k are in the reciprocal axes of the conventional cell."], "structure": {"cell": {"a": 9.302, "b": 5.403, "c": 5.409, "beta": 125.27}, "sites": [["Ca", "4i", 0.2512, 0, 0.7617], ["Al", "2a", 0, 0, 0], ["Ta", "2d", 0, 0.5, 0.5], ["O", "4i", 0.2455, 0, 0.3241], ["O", "8j", 0.042, 0.2453, 0.7973]], "relaxed_in": "r²SCAN", "starting_structure": "a calculated one from the Open Quantum Materials Database"}, "values": {"band_gap_eV": 5.52, "gap_type": "indirect", "valence_top_at": "zone-boundary point k = (1, 0, 0)", "conduction_bottom_at": "Γ", "least_direct_gap_eV": 5.64, "least_direct_gap_at": "near k = (0.17, 0, −0.01)", "band_gap_with_spin_orbit_eV": 5.48, "least_direct_gap_with_spin_orbit_eV": 5.61}, "ground_state": {"method": "r²SCAN", "program": "dft", "energy_above_hull_meV_per_atom": 9, "band_gap_eV": 4.45, "band_gap_with_spin_orbit_eV": 4.4, "magnetic_order": "none"}, "notes_on_the_results": {"notes": ["The remaining notes are on the crystal's structure and ground state.", "The crystal lies 9 meV per atom above another structure of this formula, one from OQMD in space group P2_1/c."], "on_the_method": {"known_error": "In our tests on 35 oxides of early transition metals to which it gave over 4 eV, HSE06's gap was always wider than the measured one, mostly an edge of absorption, by 1.0 eV on average."}}, "run_times": {"this_property": ["HSE06 single point with band energies, 2 runs (10 atoms): 9 s (48 k-points, bands at 4 k-points) and 9 s (3×3×3 k-mesh, bands at 2 k-points) on 16 vCPUs (AMD EPYC).", "HSE06+SOC single point with band energies (10 atoms, 3×3×3 k-mesh, bands at 2 k-points): 29 s on 16 vCPUs (AMD EPYC).", "Together these used 13 vCPU-minutes."]}}